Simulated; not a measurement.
{"formula": "K3Pb2NpSe6", "space_group": "C2/m", "property": "band gap", "method": {"name": "HSE06, without phonons or spin–orbit coupling", "program": "dft", "known_error": "In our tests HSE06 left no gap in two magnets that are measured to have one of about 1 eV or more."}, "notes": ["The calculation keeps the crystal's symmetry, so it could miss a gap that needs orbitals or charges to order, or atoms to pair.", "The remaining notes are on the crystal's structure and ground state.", "A partly filled 5f shell has several states in r²SCAN, and a calculation can end in one that is up to 0.1 eV per atom above the lowest, with another gap and another ranking of the magnetic orders.", "The ground state's moments on neptunium are the spins alone, without the orbital moments that spin–orbit coupling brings. The real moments on neptunium, and their order, may be quite different, or they may vanish.", "r²SCAN+rVV10 can give a metal moments that are too large, or that the real one lacks, and can choose the wrong order."], "caution": "Some of these results are doubtful; see the notes after them.", "structure": {"cell": {"a": 7.483, "b": 12.908, "c": 7.904, "beta": 108.3}, "sites": [["K", "2a", 0, 0, 0], ["K", "4g", 0, 0.3254, 0], ["Pb", "4h", 0, 0.1654, 0.5], ["Np", "2d", 0, 0.5, 0.5], ["Se", "4i", 0.2612, 0, 0.7142], ["Se", "8j", 0.2262, 0.3437, 0.7114]], "relaxed_in": "r²SCAN+rVV10", "starting_structure": "a calculated one from the Alexandria database"}, "values": {"band_gap_eV": 0.0}, "ground_state": {"method": "r²SCAN+rVV10", "program": "dft", "energy_above_hull_meV_per_atom": 9, "band_gap_eV": 0.0, "band_gap_with_spin_orbit_eV": 0.0, "magnetic_order": "antiferromagnetic"}, "notes_on_the_results": {"notes": ["HSE06's state is the lower of two that were found with the d or f orbitals filled differently, by 13 meV per atom.", "The remaining notes are on the crystal's structure and ground state.", "The ground state's Fermi level lies about 0.3 eV below a gap of about 0.8 eV, with 2 holes between them for every 24 atoms. r²SCAN puts the filled 5f levels of neptunium too high and the empty ones too low, which can close a gap."]}, "run_times": {"this_property": ["HSE06 single point with band energies, 2 runs (24 atoms, 20 k-points, bands at 11 k-points, spin-polarised): 40 min to 2.3 h each on 32 vCPUs (Intel Xeon).", "PBEsol+U single point, 3 runs (24 atoms, 4 k-points, spin-polarised): 40 to 76 s each on 4 vCPUs (Intel Xeon), summing to 3.1 min.", "PBEsol+U single point (24 atoms, 4 k-points, spin-polarised): 35 s on 16 vCPUs (AMD EPYC).", "PBEsol+U search for the lowest filling of the orbitals (24 atoms, 4 k-points, spin-polarised, light settings): 10 min on 4 vCPUs (Intel Xeon).", "Together these used 95 vCPU-hours."]}}